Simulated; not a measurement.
{"formula": "NdEuCuS3", "space_group": "Pnma", "property": "altermagnetism and spin splitting", "method": {"name": "r²SCAN", "program": "our DFT code", "known_error": "Its classing of a given order agreed with a second analysis for all 137 antiferromagnets in our tests, so it is as sure as the calculated order and structure."}, "notes": ["These values belong to the calculated collinear order, which may well not be the real one, and another order would have others.", "The class leaves out the moments of the 4f electrons that are held in the core, and so holds only while those have no order of their own.", "The remaining notes are on the crystal's structure and ground state.", "Nd is calculated as trivalent, with its 4f electrons held in the core, so their moment and levels are left out. Its PAW file is pslibrary's, regenerated with an added f projector that was set by agreement with VASP.", "r²SCAN can make the volume of a compound of divalent Eu 5% too small.", "r²SCAN puts europium's filled 4f states too high, so the real gap may be much wider than r²SCAN's.", "r²SCAN can choose the wrong magnetic order, or give one to a crystal that really has none."], "caution": "The crystal's structure or ground state is in some doubt; see the notes after the results.", "structure": {"cell": {"a": 11.066, "b": 4.037, "c": 11.425}, "sites": [["Nd", "4c", 0.0136, 0.25, 0.1827], ["Eu", "4c", 0.1825, 0.25, 0.5056], ["Cu", "4c", 0.2571, 0.25, 0.7845], ["S", "4c", 0.1173, 0.25, 0.9413], ["S", "4c", 0.2787, 0.25, 0.1925], ["S", "4c", 0.4497, 0.25, 0.8615]], "relaxed_in": "r²SCAN", "starting_structure": "a calculated one from the Materials Project"}, "values": {"is_altermagnet_without_the_4f_moments_of_Nd": false, "largest_spin_moment_within_a_sphere_without_the_4f_moments_of_Nd_μB": 6.8, "best_other_order_less_best_altermagnet_meV_per_magnetic_atom": -1.3}, "ground_state": {"method": "r²SCAN", "program": "our DFT code", "energy_above_hull_meV_per_atom": 0, "magnetic_order_without_the_4f_moments_of_Nd": "antiferromagnetic", "kind_of_order_is_decided_in_this_method": false}, "notes_on_the_results": {"notes": ["In the calculated order, spins are parallel out to 4.04 Å, and opposed in all of the Eu–Eu pairs at 4.52 Å and in none at 6.24 Å. The real crystal's pattern can be another.", "It isn't an altermagnet, since an inversion takes one spin's atoms to the other's, which makes the two spins' bands the same at every k-point. Of the orders that were searched, the best altermagnet lies 1.3 meV per Eu higher. That compares the best order of each sort on the structure and k-points of the search's rougher runs, and so leaves out what each gains by relaxing.", "The remaining notes are on the crystal's structure and ground state.", "Learned potentials relaxed some other structures of this formula and put them higher, and DFT didn't calculate them, so one may still be lower.", "The magnetic order is undecided, since the lowest states are too close to rank with confidence."]}}